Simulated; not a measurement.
{"formula": "(VO)3(AsO4)2·2H2O", "space_group": "P-1", "property": "effective masses", "method": {"name": "r²SCAN+U without spin–orbit coupling or phonons, as the bare bands' conductivity masses, averaged over each edge's carriers at 300 K", "program": "The DFT code and BoltzTraP2 26.3.1"}, "notes": ["A carrier's mass is the harmonic mean over directions.", "The distance to the next band is the least at one k-point, among the states within 0.1 eV of the edge.", "A density-of-states mass is that of one band with both spins which would hold as many carriers.", "The moments are held in their order, which a real crystal may have lost at 300 K. Another order, even of nearly the same energy, can halve or double a heavy mass.", "Values are capped at 50 mₑ. A heavier mass is only rough, and the interpolation's noise can make it far too light.", "These masses can depend strongly on the U, and with the same U two codes differed by a quarter in one of our tests. Real carriers in such a crystal may hop as small polarons, which are left out.", "Coordinates of k are in the reciprocal axes of the conventional cell.", "The remaining notes are on the crystal's structure and ground state.", "r²SCAN+U can choose the wrong magnetic order, or give one to a crystal that really has none.", "A U can give moments to a compound with one d electron that really has none, as it does the metal SrVO₃, and VO₂, whose ions really pair."], "caution": "Some of these results are doubtful; see the notes after them.", "structure": {"cell": {"a": 5.124, "b": 7.85, "c": 12.37, "alpha": 72.38, "beta": 80.47, "gamma": 85.9}, "sites": [["V", "2i", 0.017, 0.181, 0.1646], ["V", "2i", 0.2505, 0.7251, 0.2619], ["V", "2i", 0.4796, 0.2906, 0.3202], ["H", "2i", 0.1953, 0.5175, 0.6025], ["H", "2i", 0.2292, 0.7091, 0.5106], ["H", "2i", 0.2571, 0.8026, 0.0017], ["H", "2i", 0.3296, 0.9867, 0.9011], ["As", "2i", 0.1834, 0.3714, 0.886], ["As", "2i", 0.3292, 0.1311, 0.6097], ["O", "2i", 0.1137, 0.2777, 0.6535], ["O", "2i", 0.1198, 0.6739, 0.1334], ["O", "2i", 0.1643, 0.9879, 0.172], ["O", "2i", 0.18, 0.3451, 0.0265], ["O", "2i", 0.2287, 0.6427, 0.5917], ["O", "2i", 0.2491, 0.5903, 0.8147], ["O", "2i", 0.256, 0.9141, 0.6891], ["O", "2i", 0.2563, 0.2532, 0.2485], ["O", "2i", 0.2741, 0.8631, 0.9184], ["O", "2i", 0.3215, 0.1496, 0.4724], ["O", "2i", 0.3337, 0.5162, 0.3305], ["O", "2i", 0.3631, 0.8326, 0.3712], ["O", "2i", 0.4074, 0.2244, 0.8465]], "relaxed_in": "r²SCAN+U (U = 1 eV on V)", "starting_structure": "a calculated one from the Materials Project"}, "values": {"electron_mass_mₑ": 3.1, "electron_masses_by_direction_mₑ": {"at 3° from b": 1.1, "along a": 14, "normal to the ab plane": "over 50"}, "electron_density_of_states_mass_mₑ": 4.4, "effective_density_of_conduction_states_at_300_K_per_cm3": 2.3e+20, "conduction_bottom_at": "zone-boundary point k = (0.5, 0, 0.5)", "distance_to_the_next_conduction_band_of_its_spin_eV": 0.0, "distance_to_the_conduction_bottom_of_the_other_spin_eV": 0.8, "hole_mass_mₑ": 10, "hole_masses_by_direction_mₑ": {"at 23° from [1−10]": 4.3, "at 2° from [110]": 20, "at 3° from the normal to the ab plane": "over 50"}, "hole_density_of_states_mass_mₑ": 4.8, "effective_density_of_valence_states_at_300_K_per_cm3": 2.7e+20, "valence_top_at": "zone-boundary point k = (0.5, 0, 0)", "distance_to_the_next_valence_band_of_its_spin_eV": 0.01, "distance_to_the_valence_top_of_the_other_spin_eV": 1.69}, "ground_state": {"method": "r²SCAN+U", "program": "dft", "energy_above_hull_meV_per_atom": 0, "magnetic_order": "ferromagnetic", "kind_of_order_is_decided_in_this_method": false}, "notes_on_the_results": {"notes": ["The conduction band comes within 0.02 eV of its bottom at the zone-boundary point k = (0.5, 0, 0) too.", "Electrons, whose edge lies at the zone-boundary point k = (0.5, 0, 0.5): 1.12 mₑ at 3° from b, 14.1 along a and 150 normal to the ab plane, with a harmonic mean of 3.10. Their band comes within 0.02 eV of that edge at the zone-boundary point k = (0.5, 0, 0), where the gap counts as direct. Their density-of-states mass, that of one band with both spins which would hold as many carriers as all their valleys do, is 4.38 mₑ. At the edge's own wavevector, the next band of its spin lies 0.02 eV higher. Among the states within 0.1 eV of the edge, that vertical distance falls to zero. The other spin's edge lies about 0.80 eV higher.", "Holes, whose edge lies at the zone-boundary point k = (0.5, 0, 0): 4.32 mₑ at 23° from [1−10], 20.4 at 2° from [110] and 63 at 3° from the normal to the ab plane, with a harmonic mean of 10.1. Their density-of-states mass, that of one band with both spins which would hold as many carriers as all their valleys do, is 4.82 mₑ. At the edge's own wavevector, the next band of its spin lies 0.18 eV lower. Among the states within 0.1 eV of the edge, that vertical distance falls to about 0.01 eV. The other spin's edge lies about 1.69 eV lower.", "The gap of these bands, 1.24 eV, is well under HSE06's, 2.79, but HSE06 can overstate the gaps of such compounds, so either may be the nearer.", "The remaining notes are on the crystal's structure and ground state.", "The magnetic order is undecided, since the lowest states are too close to rank with confidence.", "The gap depends on the order: in r²SCAN+U and on the same k-points, another state, with opposed spins and no net moment, has a gap that is 0.11 eV wider."], "on_the_method": {"known_error": "We have no test on magnets or on bands as narrow as its electrons' and holes', whose masses depend strongly on the functional and the U, and whose real carriers often hop as small polarons."}}, "run_times": {"this_property": ["r²SCAN+U single point with band energies, 5 runs (44 atoms, 96 k-points, spin-polarised): from 77 s (bands at 61 k-points) to 3.3 min (bands at 292 k-points) on 16 vCPUs (AMD EPYC), summing to 12 min.", "BoltzTraP2, band interpolation and Boltzmann transport (44 atoms, 10 bands, 597 irreducible k-points): 11 s on 4 vCPUs (AMD EPYC).", "Together these used 3.3 vCPU-hours."]}}